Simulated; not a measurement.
{"formula": "Li2MoF6", "space_group": "P4_2/mnm", "property": "magnetic ground state among collinear orders", "method": {"name": "r²SCAN+U (U = 2.7 eV on Mo)", "program": "dft", "known_error": "On oxides and halides with a U in our tests, it told rightly whether a magnet has a net moment or is an antiferromagnet in 158 of 184, missed measured ordered moments by 0.3 μB on average, and gave an order to 10 of 11 that really have none. Its competing phases and elements may have used one too. Put on one zero, their energies agreed within 0.13 meV per atom in nine of ten, but about one magnetic run in fifty ended in another state."}, "notes": ["The moments are spins alone, and a site's is that within a sphere whose radius is about 0.4 of its atom's shortest bond. That holds only a third to three quarters of a 4d or 5d ion's spin.", "The gap in r²SCAN+U may be too narrow, but a U on Mo or W can also open a gap in a crystal that is really a metal."], "caution": "Some of these results are doubtful; see the notes after them.", "structure": {"cell": {"a": 4.644, "c": 9.221}, "sites": [["Li", "4e", 0, 0, 0.3356], ["Mo", "2a", 0, 0, 0], ["F", "4f", 0.2971, 0.2971, 0], ["F", "8j", 0.3051, 0.3051, 0.3367]], "relaxed_in": "r²SCAN+U (U = 2.7 eV on Mo)", "starting_structure": "a measured one from the Crystallography Open Database"}, "values": {"magnetic_order": "ferromagnetic", "kind_of_order_is_decided_in_this_method": false, "net_moment_μB_per_formula_unit": 2.0, "magnetisation_T": 0.23, "site_moments_μB": {"Mo": 1.11}, "list_of_orders": [{"order": "spins opposed in none of the Mo–Mo pairs at 4.64 Å and all at 5.66 Å", "energy_meV_per_magnetic_atom": -0.1}, {"order": "spins opposed in none of the Mo–Mo pairs at 4.64 Å and half at 5.66 Å", "energy_meV_per_magnetic_atom": 0.0}, {"order": "parallel spins", "energy_meV_per_magnetic_atom": 0}, {"order": "spins opposed in half of the Mo–Mo pairs at 4.64 Å and half at 5.66 Å", "energy_meV_per_magnetic_atom": 0.1}, {"order": "spins opposed in all of the Mo–Mo pairs at 4.64 Å and half at 5.66 Å", "energy_meV_per_magnetic_atom": 0.3}]}, "ground_state": {"method": "r²SCAN+U", "program": "dft", "energy_above_hull_meV_per_atom": 0}, "notes_on_the_results": {"notes": ["By their coarse meshes of k-points, the list's energies can be several meV off.", "The lowest orders that were compared lie within 1 meV per magnetic atom of each other, so in this method the crystal would order only below about 10 K, if at all, unless other pairs of spins couple more strongly.", "The magnetic order is undecided, since the lowest states are too close to rank with confidence. One of them has opposed spins and no net moment, and the values are for another.", "No state is clearly lower than this one, of those found from six collinear starts. The list's distances and energies, per Mo, are from rougher runs with fewer k-points, on the structure relaxed from parallel spins. With the full k-points, and relaxed only where that promised a gain, the best other state lies 0.1 meV per Mo lower. That is so slight that parallel spins are shown by convention. The gap depends on the order: in r²SCAN+U and on the same k-points, another state, with opposed spins and no net moment, has a gap that is 0.08 eV wider. In the rougher runs, an opposed order at +0.3 meV per Mo has a gap in r²SCAN+U that is 0.16 eV wider than parallel spins'. The list leaves out the state without moments, which lies at +1472.", "The electrons with a U may settle in several states, and this is the lowest that a search found in this cell. A run that starts from free atoms' orbitals, with high parallel spins, ends instead in another insulating state. That lies 6 meV per atom above the lowest state that a search of the orbitals finds, with both on a starting guess that a learned potential had relaxed and DFT hadn't."]}}